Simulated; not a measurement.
{"formula": "CaAgScTe3", "space_group": "P2_1/m", "property": "electric field gradients and quadrupole couplings", "method": {"name": "r²SCAN+rVV10", "program": "dft", "known_error": "In our tests on 74 crystals, 83 quadrupole couplings of various elements lay typically 10% from the measured ones, and within 25% four times in five, though small ones can be far off."}, "notes": ["The gradients are for atoms at rest. Vzz is the tensor's principal value of largest size. A coupling is the size of eQVzz/h, for the isotope's tabulated quadrupole moment Q (Stone, IAEA, INDC(NDS)-0833, 2021). A site's number counts its element's sites in the structure's order.", "Spin–orbit coupling is left out, which can move the gradients at and beside Te. In our tests it moved some heavy elements' by next to nothing, and Bi's in Bi₂Se₃ by over half.", "The remaining notes are on the crystal's structure and ground state.", "r²SCAN+rVV10 puts Cu's and Ag's filled d levels too high, so such a compound's gap is typically 0.6 to 1.1 eV too narrow, and can close.", "With spin–orbit coupling a gap in r²SCAN+rVV10 is usually too narrow, so it needn't be nearer the real one than the gap without."], "caution": "Some of these results are doubtful; see the notes after them.", "values": {"sites": {"Ag": {"Vzz_1e21_V_per_m2": 2.34, "asymmetry": 0.77}, "Ca": {"Vzz_1e21_V_per_m2": -1.26, "asymmetry": 0.62, "isotope": "43Ca", "quadrupole_coupling_size_MHz": 1.24, "highest_NQR_line_MHz": 0.255}, "Sc": {"Vzz_1e21_V_per_m2": 0.77, "asymmetry": 0.98, "isotope": "45Sc", "quadrupole_coupling_size_MHz": 4.09, "highest_NQR_line_MHz": 0.785}, "Te1": {"Vzz_1e21_V_per_m2": 12.7, "asymmetry": 0.43}, "Te2": {"Vzz_1e21_V_per_m2": 2.64, "asymmetry": 0.62}, "Te3": {"Vzz_1e21_V_per_m2": 21.7, "asymmetry": 0.29}}}, "structure": {"cell": {"a": 8.201, "b": 4.201, "c": 9.943, "beta": 104.17}, "sites": [["Ag", "2e", 0.0835, 0.25, 0.0858], ["Ca", "2e", 0.2147, 0.25, 0.7736], ["Sc", "2e", 0.6809, 0.25, 0.6704], ["Te", "2e", 0.081, 0.25, 0.3622], ["Te", "2e", 0.576, 0.25, 0.3599], ["Te", "2e", 0.7107, 0.25, 0.9712]], "relaxed_in": "r²SCAN+rVV10", "starting_structure": "a calculated one from the Alexandria database"}, "ground_state": {"method": "r²SCAN+rVV10", "program": "dft", "energy_above_hull_meV_per_atom": 15, "magnetic_order": "none"}, "notes_on_the_results": {"notes": ["Where the asymmetry is near 1, Vzz's sign and axis say little."]}, "run_times": {"this_property": ["r²SCAN+rVV10 single point with electric field gradients (12 atoms, 120 k-points): 10 s on 16 vCPUs (AMD EPYC)."]}}